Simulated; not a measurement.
{"formula": "K3La2SmS6", "space_group": "C2/m", "property": "refractive index and optical absorption", "method": {"name": "r²SCAN+rVV10 by independent particles, moved to HSE06's gap, without excitons, local fields, phonons or spin–orbit coupling", "program": "our DFT code", "known_error": "We have no test with 4f electrons held in the core, and in our tests on 54 other crystals with direct gaps over 1.2 eV, it missed the refractive index measured below the gap by 3% on average."}, "notes": ["The 4f electrons of Sm are held in the core, so every transition from or to them is missing, and the real crystal can absorb light below these onsets. r²SCAN+rVV10 misplaces the f levels of La, so the transitions from or to them are unreliable.", "The onsets share the error of HSE06's gap. In our tests on six semiconductors with 4f electrons in the core, HSE06's gap was narrower than the measured one, mostly an edge of absorption, by 0.35 eV on average and by up to 0.6.", "Coordinates of k are in the reciprocal axes of the conventional cell.", "The remaining notes are on the crystal's structure and ground state.", "Sm is calculated as trivalent, with its 4f electrons held in the core, so their moment and levels are left out. Its PAW file is pslibrary's, regenerated with an added f projector that was set by agreement with VASP.", "Sm's empty 4f level may really lie below the conduction band, and narrow the gap.", "The gap in r²SCAN+rVV10 is usually too narrow, unless a real 4f level lies inside it."], "values": {"refractive_index_at_long_wavelengths": 2.15, "electronic_permittivity": 4.61, "refractive_index_at_589_nm": 2.25, "refractive_index_at_589_nm_by_polarisation": {"perpendicular to the ab plane": 2.15, "along a": 2.3, "along b": 2.3}, "birefringence_at_long_wavelengths": 0.115, "birefringence_at_589_nm": 0.143, "abbe_number": 15, "onset_of_direct_absorption_at_1_per_μm_eV": 3.71, "onset_above_band_gap_eV": 0.33, "onset_of_direct_absorption_at_10_per_μm_eV": 3.83, "direct_absorption_at_589_nm_per_μm": 0, "efficiency_of_an_ideal_solar_cell_0.5_μm_thick_by_direct_absorption_percent": 0.5}, "structure": {"cell": {"a": 7.306, "b": 12.654, "c": 7.663, "beta": 108.54}, "sites": [["K", "2a", 0, 0, 0], ["K", "4g", 0, 0.3329, 0], ["La", "4h", 0, 0.1666, 0.5], ["Sm", "2d", 0, 0.5, 0.5], ["S", "4i", 0.2443, 0, 0.7106], ["S", "8j", 0.2332, 0.337, 0.7108]], "relaxed_in": "r²SCAN+rVV10", "starting_structure": "a calculated one from the Alexandria database"}, "ground_state": {"method": "r²SCAN+rVV10", "program": "our DFT code", "energy_above_hull_meV_per_atom": 2, "magnetic_order_without_4f_moments": "none"}, "notes_on_the_results": {"notes": ["Every transition is moved up by 0.58 eV, which makes the least direct gap 3.60 eV, as in HSE06. The band gap in HSE06 is 3.38 eV, and without phonons nothing is absorbed between the two.", "The transition across r²SCAN+rVV10's least direct gap, at the zone-boundary point k = (0, 1, 0), is forbidden or nearly so: its Kane energy 2|p|²/m is under 0.01 eV. The first transition at that point whose mean Kane energy is 1 eV or more lies 0.12 eV higher.", "The polarisations' onsets lie close together: their spread, from where one reaches 1 per μm to where all do, is 0.06 eV.", "Up to 11 eV, the mean ε₂, smoothed by 0.1 eV, has peaks of 5.4 at 4.5 eV, 5.1 at 5.3 eV and 7.7 at 7.4 eV."]}, "run_times": {"this_property": ["Our DFT code, HSE06 single point with band energies (12 atoms, 30 k-points, bands at 4 k-points): 2.1 min on 16 vCPUs (Intel Xeon).", "Our DFT code, r²SCAN+rVV10 single point with independent-particle optics (12 atoms, 60 k-points, 30-point k-mesh for the optics, 137 bands, k·p interpolation between the k-points): 2.2 min on 4 vCPUs (Intel Xeon).", "Our DFT code, r²SCAN+rVV10 single point with independent-particle optics (12 atoms, 60 k-points, 1 k-point for the optics, 55 empty bands): 60 s on 4 vCPUs (Intel Xeon).", "Together these used 47 vCPU-minutes."]}}